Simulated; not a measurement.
{"formula": "BaSnO3", "space_group": "Pm-3m", "property": "Seebeck coefficient against doping and temperature", "of": {"carriers": "holes"}, "method": {"name": "Boltzmann equation at a constant relaxation time, on HSE06's bands with spin–orbit coupling, as our own script fitted them to its levels and r²SCAN's", "program": "The DFT code and BoltzTraP2 26.3.1", "known_error": "In our only tests with gaps over 1 eV in r²SCAN, on three oxides and TiCoSb, whose gaps reach 2.2 eV, it fell short of all 14 measured coefficients, typically by a third."}, "notes": ["BoltzTraP2 interpolated the bands from 131 k-points that symmetry leaves distinct, and misses further points near the edges by about 1 meV.", "Each mass is that of one parabolic band with as many holes and the same conductivity or Seebeck coefficient.", "While one sign of carrier conducts, the coefficient depends on how the relaxation time changes with energy, and not on its length. The second set of values has scattering in proportion to the density of states, which in doped crystals missed measurements by more, nearly always falling short, and sometimes had the wrong sign.", "Doping only moves the Fermi level in the static crystal's bands, which is crude at 10²¹ per cm³. Phonon drag and polarons are left out, and whether the crystal can be so doped or so heated isn't calculated.", "The remaining notes are on the crystal's structure and ground state.", "The gap of an oxide of Zn, Cd, In or tetravalent Sn in r²SCAN is often half the real one."], "caution": "Some of these results are doubtful; see the notes after them.", "structure": {"cell": {"a": 4.131}, "sites": [["Ba", "1a", 0, 0, 0], ["Sn", "1b", 0.5, 0.5, 0.5], ["O", "3c", 0, 0.5, 0.5]], "relaxed_in": "r²SCAN", "starting_structure": "a measured one from the Crystallography Open Database"}, "values": {"net_doping_per_cm3": [1e+18, 1e+19, 1e+20, 1e+21], "seebeck_coefficient_microvolt_per_K": {"300 K": [729, 531, 334, 150], "600 K": [812, 614, 416, 223], "900 K": [862, 664, 466, 271]}, "seebeck_coefficient_with_scattering_by_density_of_states_microvolt_per_K": {"300 K": [656, 458, 268, 117], "600 K": [764, 566, 369, 182], "900 K": [816, 617, 420, 226]}, "conductivity_over_relaxation_time_1e18_per_ohm_m_s": {"300 K": [0.015, 0.15, 1.5, 14], "600 K": [0.013, 0.13, 1.3, 13], "900 K": [0.012, 0.12, 1.2, 12]}, "fermi_level_below_the_valence_band_top_eV": {"300 K": [-0.15, -0.09, -0.03, 0.05], "600 K": [-0.36, -0.24, -0.12, 0.01], "900 K": [-0.59, -0.41, -0.23, -0.04]}, "conductivity_mass_in_electron_masses": {"300 K": [1.9, 1.9, 1.9, 2.0], "600 K": [2.1, 2.1, 2.1, 2.2], "900 K": [2.3, 2.3, 2.3, 2.3]}, "seebeck_mass_in_electron_masses": {"300 K": [6.2, 6.2, 6.2, 6.1], "600 K": [5.9, 5.9, 5.9, 5.8], "900 K": [5.8, 5.8, 5.8, 5.8]}, "highest_power_factor_over_relaxation_time_1e10_W_per_m_K2_s": {"300 K": 32, "600 K": 64, "900 K": 88}, "doping_at_that_power_factor_per_cm3": {"300 K": 9e+20, "600 K": 1e+21, "900 K": 1e+21}, "seebeck_coefficient_at_that_power_factor_microvolt_per_K": {"300 K": 156, "600 K": 223, "900 K": 271}, "gap_of_these_bands_eV": 2.51}, "ground_state": {"method": "r²SCAN", "program": "dft", "energy_above_hull_meV_per_atom": 0, "magnetic_order": "none"}, "notes_on_the_results": {"notes": ["The bands are r²SCAN's, corrected by a fit to HSE06's own levels at 58 k-points. Near the edges the fit misses a point that is left out of it by about 4 meV, on average.", "The bands have a gap of 2.51 eV, against a gap of 1.57 eV in r²SCAN with spin–orbit coupling.", "Within 0.3 eV of their top, the valence bands have maxima at R (one valley, shared by 2 bands) and at R (one valley, 0.02 eV lower). Valleys with a barrier of under 15 meV between them count as one.", "The highest power factor is sought among the dopings of 10¹⁷ to 10²¹ per cm³ that give the coefficient the carriers' own sign, and leave the Fermi level within 0.5 eV of the gap. At 600 and 900 K it is still rising at one of those limits."]}, "run_times": {"this_property": ["r²SCAN+SOC single point with band energies, 4 runs (5 atoms, 128 k-points): from 7 s (bands at 8 k-points) to 13 s (bands at 35 k-points) on 4 vCPUs (AMD EPYC), summing to 37 s.", "r²SCAN+SOC single point with band energies (5 atoms, 128 k-points, bands at 113 k-points): 11 s on 16 vCPUs (AMD EPYC).", "Gaussian-process model of a hybrid's correction to the bands, 3 runs: 1 s each on 4 vCPUs (AMD EPYC), summing to 3 s.", "HSE06+SOC single point with band energies, 2 runs (5 atoms, 5×5×5 k-mesh, light settings): 3.8 min (bands at 20 k-points) and 4.6 min (bands at 28 k-points) on 16 vCPUs (AMD EPYC).", "BoltzTraP2, band interpolation and Boltzmann transport (5 atoms, 7 bands, 131 irreducible k-points): 7 s on 4 vCPUs (AMD EPYC).", "BoltzTraP2, band interpolation and search for valleys (5 atoms, 7 bands, 131 irreducible k-points): 3 s on 4 vCPUs (AMD EPYC).", "Together these used 2.3 vCPU-hours."]}}